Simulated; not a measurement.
{"formula": "Ru2Ge3", "space_group": "Pbcn", "property": "point defect", "of": {"defect": "Sb on Ge's site", "site": ["Ge", "8d", 0.074, 0.2158, 0.9591]}, "method": {"name": "HSE06 supercell at one k-point, with the atoms relaxed from where r²SCAN left them after a search in PBEsol, and corrected for its size, with r²SCAN's changes of energy in a larger supercell of 160 atoms", "program": "VASP 6.6.1, with our DFT code for the band gap and the permittivities, and pydefect 0.10.1 for the correction", "known_error": "Twenty donors' levels were 0.13 eV from measured ones on average, but the eight deeper than 0.1 eV were 0.3 off and the worst 1.2; those tests had no larger supercell and no relaxation in the hybrid."}, "notes": ["Only the nearest neighbours are listed, so longer bonds may be left out. An element's sites are numbered in the order in which the structure lists them.", "A shallow level's depth isn't the hybrid's own, since the model takes its mass and permittivity from the study in r²SCAN.", "The remaining notes are on the crystal's structure and ground state.", "In an intermetallic compound, boride, carbide or silicide of a transition metal, the gap in r²SCAN can be too wide as well as too narrow."], "caution": "Some of these results are doubtful; see the notes after them.", "values": {"host_band_gap_eV": 0.87, "stable_charges": [1, 0], "transition_levels": [{"charges": "+1/0", "above_valence_band_eV": 0.87, "below_conduction_band_eV": 0.0, "kind": "shallow donor"}]}, "structure": {"cell": {"a": 11.462, "b": 9.248, "c": 5.726}, "sites": [["Ru", "4c", 0, 0.0434, 0.25], ["Ru", "4c", 0, 0.5741, 0.25], ["Ru", "8d", 0.2462, 0.1877, 0.2414], ["Ge", "8d", 0.074, 0.2158, 0.9591], ["Ge", "8d", 0.1344, 0.3989, 0.4025], ["Ge", "8d", 0.1749, 0.0666, 0.5878]], "relaxed_in": "r²SCAN", "starting_structure": "a calculated one from the Materials Project"}, "ground_state": {"method": "r²SCAN", "program": "our DFT code", "energy_above_hull_meV_per_atom": 0, "magnetic_order": "none"}, "notes_on_the_results": {"notes": ["Charges from +1 to −1 were calculated, in a supercell of 80 atoms whose images lie 10.9 Å apart. There, at one mean-value k-point, away from Γ, VASP relaxed 51 defect structures with PBEsol, and then, with r²SCAN, the best at each charge that the defect held. A relaxation stops, often at its first step in the second functional, once it is predicted to gain under 4 meV more in the first or 8 meV in the second, and that gain is counted. One that runs out of steps may have up to 50 meV left. The size correction (after Kumagai and Oba) uses a static permittivity of 57 to 106 by axis, from our DFT code's perturbation theory with r²SCAN. That functional gives this crystal a direct gap of only 0.53 eV, so the permittivity is a rough one, from a coarse k-mesh that avoids the points of high symmetry. Each of three sites of Ge had its own search through the charges. The numbers here are for the site Ge1, on which the defect costs least in r²SCAN, to within 0.05 eV, at a charge of +1.", "VASP then relaxed the perfect cell and three of the defect's structures in HSE06, on the same lattice. The perfect cell's atoms moved by up to 0.01 Å, which gained 0.01 eV, and the defect's structures were given the same moves beforehand. The valence-band top is the perfect cell's highest level, moved by r²SCAN's step from its k-point to the true top, and the gap of 0.9 eV is HSE06's by our DFT code.", "With r²SCAN, VASP also relaxed the states that are stable or nearly so in a larger supercell, of 160 atoms whose images lie 14.7 Å apart, and corrected them likewise. That changed their energies by 0.00 eV at +1. HSE06 wasn't run in that cell, and its energies at those charges are given the same changes.", "As the Fermi level rises through the gap, the defect's charge goes from +1 to 0. (+1/0) is shallow: no deeper state of its electron was found, and a hydrogen-like model with a calculated band mass of 2 free-electron masses binds it by under 0.01 eV. No negative state was found to be stable in the gap (though the crossing (+1/−1) lies only 0.05 eV inside the conduction band).", "Counting from the valence-band top, the study from r²SCAN's energies, in the same gap, has (+1/0) shallow, under 0.01 eV from the conduction-band bottom by a hydrogen-like model.", "At a charge of +1, it has 5 Ru at 2.49 to 2.78 Å and 3 Ge at 2.87 to 3.02 Å, where Ge had 5 Ru at 2.43 to 2.82 Å and 3 Ge at 2.78 to 2.95 Å.", "The defect's own relaxation in HSE06 gained 0.01 eV at +1, 0.03 eV at 0 and 0.15 eV at −1.", "This method can miss carriers that trap themselves on low-spin Co in its oxides, so it may miss one on Ru here, and a shallow level may in truth be deep. At a charge of −1 the extra electrons spread widely from each of the search's usual starting structures that settled in PBEsol, whose conduction band lies too low. So four distorted starting structures were relaxed again at a k-point where that band lies 0.10 eV higher. None gave a settled structure with those electrons localised in the gap. A DX centre isn't ruled out.", "The levels on the other sites are only for information, and are from r²SCAN's energies in the first supercell, counted from HSE06's valence-band top. On Ge2 it costs 0.01 eV less in mid-gap, and has (+1/0) shallow, under 0.01 eV from the conduction-band bottom by a hydrogen-like model. On Ge3 it costs 0.20 eV more in mid-gap, and has (+1/0) shallow, under 0.01 eV from the conduction-band bottom by a hydrogen-like model."]}, "run_times": {"this_property": ["Our DFT code, r²SCAN single point (40 atoms, 16 k-points): 32 s on 4 vCPUs (AMD EPYC).", "Our DFT code, HSE06 single point with band energies (40 atoms, 16 k-points, bands at 4 k-points): 6.2 min on 32 vCPUs (AMD EPYC).", "Our DFT code, r²SCAN single point with band energies (40 atoms, 32 k-points, bands at 4 k-points): 18 s on 16 vCPUs (AMD EPYC).", "Our DFT code, r²SCAN DFPT permittivity and Born charges with their ground state (40 atoms, 16 k-points): 25 min on 16 vCPUs (AMD EPYC).", "Our DFT code, r²SCAN DFPT Γ-point phonons with their ground state (40 atoms, 16 k-points): 6.5 h on 16 vCPUs (AMD EPYC).", "pydefect, finite-size charge corrections, 55 runs: 2 to 3 s each on 4 vCPUs, summing to 2.1 min.", "Its runs, timed or not, include those on the perfect crystal, and the semilocal search for the defect's structures."]}}